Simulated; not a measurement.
{"material": "Hf0.5Zr0.5O2 with Gd on 12.5% of the cation sites and compensating vacancies on 3.12% of the O sites, as a (111) film at -2% biaxial strain", "series": ["Hf0.5Zr0.5O2 with 2n Gd on cation sites and n anion vacancies, in a cell of 32 formula units, as a (111) film at -2% strain: the number n changes", "Hf0.5Zr0.5O2 with 4 X on cation sites and 2 anion vacancies, in a cell of 32 formula units, as a (111) film at -2% strain: the element X changes", "Hf0.5Zr0.5O2 with 4 Gd on cation sites and 2 anion vacancies, in a cell of 32 formula units, as a (111) film: the strain changes", "Fluorite oxides with 4 Gd on cation sites and 2 anion vacancies, in a cell of 32 formula units, as a (111) film at -2% strain: the host changes"], "method": "Plane-wave PAW DFT in our DFT code, with static nuclei, in a neutral periodic cell of 32 formula units, Hf14Zr14Gd4O62. Structures were searched with the learned potential PET-MAD, which also proposed the steps, and relaxed on r²SCAN+rVV10's forces at the k-point (¼, ¼, ¼). Values in r²SCAN, PBEsol and LDA are each relaxed again in that functional, on its own lattice, and HSE06's are single points on the r²SCAN+rVV10 structures. Energies, gaps and charges are taken on four k-points that include Γ, after a search for lower electronic states, which also tries spin in the main method, and in the others if the gap is narrow. A gap is between the last filled and the first empty level there, a defect's included. The smooth cutoff is centred at 570 eV, or 510 eV in HSE06. The film is a bulk cell with no surfaces, whose plane is held at this strain from the same composition's stress-free polar phase (positive is tensile). It can stretch and shear out of that plane. The polar phase's long axis is a, its polar and spacer layers alternate along b, and its polar axis is c. Space groups are those of the pure oxides. The starting state was tested for a plateau by relaxing its atoms further, towards 0.001 eV/Å, and then its cell if they moved, and any fall of over 0.5 meV per formula unit was kept. The reversed states and any minimum on a route weren't tested so. The cations are in one fixed quasi-random arrangement. The 4f shell of Gd is held in the core. Coordinations are Hoppe's effective ones, with their weighted bond lengths. The dopants' and vacancies' sites aren't searched again in the reversed state, so it can differ in energy. Uniform reversal is a climbing elastic band on which the rows of anions along c are held in step, as is the ions' net shift along a and b. The atoms are otherwise free. A barrier is its top over the starting state. That top wasn't tested for a second unstable direction, so a lower way may lie beside it. The polarisation is half the charge that a reversal moves along c, by Berry phases. Those phases, and the images' and the reversed state's energies, are at (¼, ¼, ¼). The steepest slope is the field along c at which the band's own path would run downhill throughout. Nothing is relaxed in a field, so it only estimates the intrinsic coercive field. Real films switch by nuclei and moving walls, at lower fields.", "known_errors": ["The checks against measurements give mean differences, for r²SCAN+rVV10 unless another method is named. Our marks were set beforehand. A value's is in brackets, and changes between compositions or stresses have to be within 50% of their size, with 80% going the right way.", "The polarisation by the tetragonal route, against spontaneous ones inferred from Y-doped HfO2 films: 12% off on 3 values (mark 20%). This met our marks.", "That polarisation, against √3 times the remanent one of (111) HfO2 films with Ce, Y or Zr: 2.1 times as large on 5 values (mark 20%); the changes are 46% off; 2 of 2 go the right way. This missed our marks. A remanent value counts only the part of a film that is polar and switches.", "The steepest slope of a uniform reversal's energy against its polarisation, on the route where it's least, against the coercive fields along c of (111) HfO2 films with Ce, Y or Zr: 7.7 times as large on 5 values (mark 50%). This missed our marks. Films switch by nuclei and moving walls.", "Barriers have no measured values. Other dopants weren't checked, nor the effects of vacancies or strain.", "VASP's r²SCAN+rVV10 differs by 4% on 22 barriers (of 74 meV per formula unit on average).", "In undoped crystals, on 24 barriers (of 106 meV per formula unit on average), the differences from the RPA are 5% for r²SCAN+rVV10, 7% for r²SCAN, 5% for PBEsol, 9% for LDA and 12% for HSE06.", "The free path is searched twice, the second time harder, and the lower sound one is kept. ", "Our DFT code warns that the Berry phases' mesh is coarse, but 2×2×4 k-points changed 15 polarisations by 0.3% at most.", "Another quasi-random arrangement of the dopants changed 48 uniform barriers by 11% on average, and 37 meV per formula unit at most."], "starting_state": {"r²SCAN+rVV10": {"a_b_c_A": [5.221, 5.061, 5.123], "angles_deg": [88.2, 88.4, 88.5], "volume_per_cation_site_A3": 33.8, "by_element": {"Gd": {"coordination": 6.9, "bond_A": 2.312, "bader_charge_e": 2.2}, "Hf": {"coordination": 6.5, "bond_A": 2.113, "bader_charge_e": 2.72}, "Zr": {"coordination": 6.6, "bond_A": 2.135, "bader_charge_e": 2.68}, "O": {"coordination": 3.4, "bond_A": 2.137, "bader_charge_e": -1.36}}, "mean_anion_shifts_from_fluorite_A": {"tetragonal_along_a": 0.298, "polar_along_c": 0.238, "antipolar_along_c": 0.23}, "mean_stress_in_the_plane_GPa": -6.0}, "gap_eV": {"r²SCAN+rVV10": 4.17, "HSE06": 5.32}}, "uniform_reversal": {"by the tetragonal structure": {"motion": "The threefold oxygens go back through their fluorite sites, and the same layers end polar.", "no_band_to_a_reversed_state": "In r²SCAN+rVV10 the reversed state relaxed to a structure nearer to the tetragonal phase. It ended 0.24 Å rms from the pure tetragonal phase, with 1 atom over 0.7 Å from its sites, and 14% of the way to the monoclinic phase.", "r²SCAN+rVV10": {"tetragonal_minimum": "a distorted one, in which only 62% of the Hf and Zr that could have eight bonds keep them", "anions'_mean_travel_against_the_cations_A": 0.252, "effective_charge_of_an_anion_over_that_travel_e": -2.0, "images": {"charge_switched_uC_per_cm2": [0.0, 5.0, 11.2, 18.7, 32.2, 41.5, 46.3], "energy_meV_per_formula_unit": [0.0, 9.4, 26.1, 33.6, 17.2, -9.8, -21.9], "largest_force_left_eV_per_A": 0.05}}, "top": {"r²SCAN+rVV10": {"a_b_c_A": [5.196, 5.078, 5.108], "angles_deg": [88.1, 88.8, 88.6], "volume_per_cation_site_A3": 33.66, "by_element": {"Gd": {"coordination": 7.0, "bond_A": 2.305, "bader_charge_e": 2.2}, "Hf": {"coordination": 6.6, "bond_A": 2.125, "bader_charge_e": 2.73}, "Zr": {"coordination": 6.5, "bond_A": 2.139, "bader_charge_e": 2.69}, "O": {"coordination": 3.4, "bond_A": 2.145, "bader_charge_e": -1.36}}, "mean_anion_shifts_from_fluorite_A": {"tetragonal_along_a": 0.22, "polar_along_c": 0.121, "antipolar_along_c": 0.097}, "mean_stress_in_the_plane_GPa": -5.4}, "gap_eV": {"r²SCAN+rVV10": 4.31, "HSE06": 5.45}}}, "with the layers changing roles": {"motion": "The spacer layers turn polar as the polar ones turn into spacers. Halfway is the Pbcn structure, or the tetragonal one where the antipolar shift vanishes.", "no_band_to_a_reversed_state": "In r²SCAN+rVV10 the reversed state relaxed to a structure nearer to the tetragonal phase. It ended 0.33 Å rms from the pure tetragonal phase, with 3 atoms over 0.7 Å from its sites, and 18% of the way to the polar phase."}, "across the cation planes": {"motion": "The threefold oxygens go on through a plane of cations, by the Pbcm structure. That moves charge the opposite way to the other two routes.", "no_band_to_a_reversed_state": "In r²SCAN+rVV10 the reversed state relaxed to a structure nearer to the tetragonal phase. It ended 0.34 Å rms from the pure tetragonal phase, with 6 atoms over 0.7 Å from its sites, and 45% of the way to the polar phase."}}, "run_times": ["tighter r²SCAN+rVV10 relaxations of the phases in our DFT code, 5 runs (94 atoms): 55 to 133 s each on 8 vCPUs (AMD EPYC 9755, Intel Xeon).", "one route's r²SCAN+rVV10 relaxations and elastic bands in our DFT code, with starts and steps from PET-MAD, 3 runs (94 atoms): 432 to 1,244 s each on 8 vCPUs (AMD EPYC 9755).", "r²SCAN+rVV10 single points in our DFT code, with a search for lower electronic states and Bader charges (94 atoms): 1,436 s on 8 vCPUs (AMD EPYC 9755).", "the phases, bands and saddle relaxed again in r²SCAN, in our DFT code, with steps from PET-MAD (94 atoms): 405 s on 8 vCPUs (AMD EPYC 9755).", "tighter r²SCAN relaxations of the phases in our DFT code (94 atoms): 302 s on 8 vCPUs (AMD EPYC 9755).", "r²SCAN single points in our DFT code, with a search for lower electronic states (94 atoms): 383 s on 8 vCPUs (AMD EPYC 9755).", "the phases, bands and saddle relaxed again in PBEsol, in our DFT code, with steps from PET-MAD (94 atoms): 325 s on 8 vCPUs (AMD EPYC 9755).", "tighter PBEsol relaxations of the phases in our DFT code (94 atoms): 225 s on 8 vCPUs (AMD EPYC 9755).", "PBEsol single points in our DFT code, with a search for lower electronic states (94 atoms): 284 s on 8 vCPUs (AMD EPYC 9755).", "the phases, bands and saddle relaxed again in LDA, in our DFT code, with steps from PET-MAD (94 atoms): 265 s on 8 vCPUs (AMD EPYC 9755).", "tighter LDA relaxations of the phases in our DFT code (94 atoms): 216 s on 8 vCPUs (AMD EPYC 9755).", "LDA single points in our DFT code, with a search for lower electronic states (94 atoms): 230 s on 8 vCPUs (AMD EPYC 9755).", "HSE06 single points in our DFT code, with a search for lower electronic states (94 atoms): 45 s on one H100.", "r²SCAN+rVV10 single points in our DFT code, with a search for lower electronic states and Berry phases (94 atoms): 548 s on 8 vCPUs (AMD EPYC 9755)."]}